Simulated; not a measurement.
{"formula": "K4Pa3NpSe8", "space_group": "R-3m", "property": "Mössbauer parameters", "of": {"nucleus": "237Np"}, "method": {"name": "r²SCAN+rVV10", "program": "dft", "known_error": "In our tests its isomer shifts missed 6 measured ones by 6 mm/s on average, of a range of 92."}, "notes": ["The parameters are for atoms at rest. They are calculated with harder PAW data than usual. Velocities are for the γ ray of 59.54 keV. The coupling is eQVzz, for the ground level's tabulated quadrupole moment Q of +3886 mb (Stone, IAEA, INDC(NDS)-0833, 2021).", "The isomer shift is against NpAl₂, from the density at the nucleus by a straight line that is fitted to the measured shifts of 6 sites. So few sites, of which only one is in a metal, make the known error itself unsure. The one of Np(VI) was missed by 16 mm/s when it was left out of the fit. We haven't compared this nucleus's calculated couplings with measured ones.", "Spin–orbit coupling is left out, which can move the gradients at and beside Pa and Np. In our tests it moved some heavy elements' by next to nothing, and Bi's in Bi₂Se₃ by over half.", "The gradients are those of the magnetic state, whose order, uneven filling of the orbitals or slight distortion can give a site a gradient or an asymmetry that the structure's symmetry forbids.", "The remaining notes are on the crystal's structure and ground state.", "Few compounds of Pa have been made, so a missing competing phase is likelier than usual.", "A partly filled 5f shell has several states in r²SCAN, and a calculation can end in one that is up to 0.1 eV per atom above the lowest, with another gap and another ranking of the magnetic orders.", "The ground state's moments on protactinium and neptunium are the spins alone, without the orbital moments that spin–orbit coupling brings. The real moments on protactinium and neptunium, and their order, may be quite different, or they may vanish.", "r²SCAN puts the filled 5f levels of protactinium and neptunium too high and the empty ones too low, so the real gap may be much wider than r²SCAN's.", "r²SCAN+rVV10 can choose the wrong magnetic order, or give one to a crystal that really has none."], "caution": "The crystal's structure or ground state is in some doubt; see the notes after the results.", "values": {"sites": {"Np": {"isomer_shift_mm_per_s": 22, "quadrupole_coupling_mm_per_s": null}}}, "structure": {"cell": {"a": 8.385, "c": 23.045}, "sites": [["K", "3a", 0, 0, 0], ["K", "9e", 0.5, 0, 0], ["Pa", "9d", 0.5, 0, 0.5], ["Np", "3b", 0, 0, 0.5], ["Se", "6c", 0, 0, 0.2394], ["Se", "18h", 0.1663, 0.8337, 0.0949]], "relaxed_in": "r²SCAN+rVV10", "starting_structure": "a calculated one from the Alexandria database"}, "ground_state": {"method": "r²SCAN+rVV10", "program": "dft", "energy_above_hull_meV_per_atom": 30, "magnetic_order": "antiferromagnetic"}, "notes_on_the_results": {"notes": ["At Np the calculation gives a quadrupole coupling eQVzz of +12.90 mm/s, from Vzz = +6.59 along c and η = 0, with Vzz in 10²¹ V/m².", "No quadrupole coupling is given as a value, since the f shell may be partly filled, and this calculation can't be relied on for which of its orbitals are filled.", "No hyperfine field is given, since at Np it usually comes mostly from the 5f electrons' orbital moment, which needs spin–orbit coupling.", "The remaining notes are on the crystal's structure and ground state.", "The ground state's band edges weren't searched for again with spin–orbit coupling, so its gap with that may be too wide."]}, "run_times": {"this_property": ["r²SCAN+rVV10 single point with electric field gradients (32 atoms, 49 k-points, spin-polarised, 800 eV cutoff): 4.3 min on 32 vCPUs (AMD EPYC)."]}}